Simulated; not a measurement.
{"formula": "Mg2CdZnS4", "space_group": "I-42m", "property": "large polarons", "method": {"name": "r²SCAN, by Fröhlich's model and Feynman's solution of it, from the band masses, the Born charges and the vibrations at Γ", "program": "dft", "known_error": "In our tests on six simple semiconductors and halides, the electrons' coupling lay within 20% of the value that follows from measurements in five (listed by Devreese, arXiv:cond-mat/0004497) and was half of it in CuCl (whose measured phonon we took from memory), and holes, edges of d or f bands and compounds of Pb, Bi or Po weren't tested."}, "notes": ["Masses are in electron masses, at the polar phonons' energy from each band edge, and α is the Fröhlich coupling. The model leaves out short-range forces, which can trap a carrier whatever its α.", "The remaining notes are on the crystal's structure and ground state.", "The gap in r²SCAN is typically 20 to 30% too narrow, by our tests."], "structure": {"cell": {"a": 5.669, "c": 11.184}, "sites": [["Mg", "4d", 0, 0.5, 0.25], ["Cd", "2a", 0, 0, 0], ["Zn", "2b", 0, 0, 0.5], ["S", "8i", 0.2348, 0.2348, 0.3748]], "relaxed_in": "r²SCAN", "starting_structure": "a calculated one from the Alexandria database"}, "values": {"electron_frohlich_coupling": 0.752, "electron_polaron_binding_meV": 33, "electron_polaron_mass_m_e": 0.27, "hole_frohlich_coupling": 1.71, "hole_polaron_binding_meV": 76, "hole_polaron_mass_m_e": null, "mean_longitudinal_polar_phonon_meV": 44}, "ground_state": {"method": "r²SCAN", "program": "dft", "energy_above_hull_meV_per_atom": 22, "magnetic_order": "none"}, "notes_on_the_results": {"notes": ["ε∞ is 4.54 and ε₀ is 7.47, and 1/ε∞ − 1/ε₀, as a mean over directions, is 0.0866. The longitudinal polar modes that screen most lie between 35 and 50 meV.", "Electrons, at Γ: the conductivity mass is 0.24, and α uses ⟨√m⟩² = 0.24. Summed over the polar modes, α is 0.75, and with a mean phonon of 44 meV the length √(ħ/2mω) is 19.2 Å. The polaron is bound by 33.2 meV, and its mass is 0.27.", "Holes, at Γ: the conductivity mass is 1.2, and α uses ⟨√m⟩² = 1.2, over 3 bands. Summed over the polar modes, α is 1.71, and with a mean phonon of 44 meV the length √(ħ/2mω) is 8.5 Å. The polaron is bound by 76.3 meV, and its mass is 1.7. The bands' mixing, which is left out, would make the polaron heavier. By direction and band, the masses run from about 0.29 to 5.0 or more, so one mass stands for them only roughly. The band is no ellipsoid, and by a rough estimate its warping could change the polaron's mass by over a fifth. So the polaron's mass counts as no value.", "Each band within 0.12 eV of an edge is calculated out to 0.4 Å⁻¹ from it, and interpolated smoothly between the calculated directions. The conductivity mass is from the carriers' mean squared speed in those bands, by Boltzmann's weights. Their kT is set to two fifths of the phonons' energy, so that a parabolic band's current would be carried at that energy.", "For the coupling and the range of masses, a band is taken as a parabola in each direction, which understates α and the polaron's mass where it flattens further out. Where it doesn't reach the phonons' energy, the parabola is fitted where it comes nearest to that, and is rough. In the coupling, a split-off band counts by its Boltzmann factor at 300 K, or is left out if it's over 0.04 eV away and flat in some direction. A polaron's mass is the conductivity mass times the factor that Feynman's whole solution gives for the ellipsoid that best fits its band."]}, "run_times": {"this_property": ["r²SCAN DFPT Γ-point phonons, permittivity and Born charges with their ground state (8 atoms, 75 k-points, further k-points of its own for the field's response): 15 s on 16 vCPUs (AMD EPYC).", "r²SCAN single point with band energies (8 atoms, 75 k-points, bands at 49 k-points): 12 s on 4 vCPUs (AMD EPYC).", "Together these used 4.8 vCPU-minutes."]}}